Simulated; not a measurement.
{"formula": "SrCaHf2O6", "space_group": "Pmc2_1", "property": "band gap under pressure", "method": {"name": "r²SCAN, from cells of slightly less and more volume with the shape and atoms relaxed, at 0 K", "program": "dft", "known_error": "In our tests of r²SCAN on nine mostly stiff crystals without moments, the gap's dE/d ln V was on average 1.0 eV from the measured one and its dE/dP 7 meV per GPa, though a soft crystal's error per GPa can be many times that."}, "notes": ["The slopes leave out spin–orbit coupling, which can change them.", "The remaining notes are on the crystal's structure and ground state.", "The gap in r²SCAN is typically 20 to 30% too narrow, by our tests."], "values": {"gap_slope_with_pressure_meV_per_GPa": 10.4, "gap_slope_with_log_volume_eV": -1.74, "least_direct_gap_slope_with_log_volume_eV": -1.74, "hydrostatic_bulk_modulus_GPa": 167}, "structure": {"cell": {"a": 8.074, "b": 5.661, "c": 5.77}, "sites": [["Sr", "2a", 0, 0.2396, 0], ["Ca", "2b", 0.5, 0.2573, 0.0815], ["Hf", "4c", 0.2549, 0.2489, 0.5367], ["O", "2a", 0, 0.3242, 0.5529], ["O", "2b", 0.5, 0.1512, 0.4994], ["O", "4c", 0.2118, 0.0429, 0.244], ["O", "4c", 0.3031, 0.4548, 0.8301]], "relaxed_in": "r²SCAN", "starting_structure": "a calculated one from the Alexandria database"}, "ground_state": {"method": "r²SCAN", "program": "dft", "energy_above_hull_meV_per_atom": 10, "band_gap_eV": 4.91, "band_gap_with_spin_orbit_eV": 4.82, "magnetic_order": "none"}, "notes_on_the_results": {"notes": ["With 2% less and more volume (steps of 0.02 in ln V), and the shape and atoms relaxed, the pressure changes by +3.48 and −3.21 GPa, which is a bulk modulus of 167 GPa. Each 1% of volume changes a by 0.35%, b by 0.34% and c by 0.31%.", "The r²SCAN gap changes by +33 meV when squeezed and by −36 meV when stretched, so dE/d ln V is −1.74 eV and dE/dP is 10.4 meV per GPa.", "The gap stays direct, so the least direct gap has nearly the same slope."]}, "run_times": {"this_property": ["r²SCAN relaxation in a fixed cell, 6 runs (20 atoms, 150 k-points): from 25 s (1 step) to 92 s (2 steps) on 16 vCPUs, summing to 5.1 min.", "r²SCAN single point with band energies, 3 runs (20 atoms, 36 k-points, bands at 47 k-points): 18 to 34 s each on 16 vCPUs (Intel Xeon), summing to 76 s.", "Together these used 1.7 vCPU-hours."]}}